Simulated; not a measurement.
{"material": "WTeSe on BiTeI", "family": "stacked monolayers of unlike semiconductors", "design": {"first": "BiTeI", "second": "WTeSe"}, "what": "The band offsets of one monolayer on another. The barrier for an electron is the second sheet's conduction edge less the first's, and for a hole the first's valence edge less the second's. Where a sheet's two faces are of different elements, the one named last faces the other sheet. A polar sheet's free structure may be given either way up. No sheet's stability was tested. Structures are Cartesian, in Å.", "method": "The programs are VASP 6.6.1 (our patched build r9) and our DFT code, both without spin polarisation. Each free sheet is relaxed in r²SCAN+rVV10 in VASP, within its structure type, after a rough relaxation in PBEsol. Its band edges against the vacuum are from HSE06 in VASP, plus a shift by spin–orbit coupling. Its r²SCAN edges, which are given for comparison, are also VASP's, without the coupling. For BiTeI, the spin–orbit shift is the difference between HSE06's bands with and without the coupling, in our DFT code. That sheet's bands are then interpolated onto a finer k-mesh, with the help of r²SCAN's bands with the coupling, also from our DFT code. The rise in the vacuum level across BiTeI is from HSE06 in VASP, plus what the coupling adds to it in our DFT code's HSE06. For WTeSe, the spin–orbit shift is from r²SCAN in VASP. The rise in the vacuum level across WTeSe is from HSE06 in VASP, without the coupling. A slightly strained common cell gives the spacing, the binding and the dipole that joining makes, which is added to the offsets. The stack is relaxed in r²SCAN+rVV10 in VASP, with no dipole correction. Its binding and dipole are from single points in r²SCAN+rVV10 in our DFT code, with a dipole correction and without spin–orbit coupling. The common cell stands for a twisted or incommensurate stack, on which the spacing and binding depend. The sheets' mixing of states and screening of each other are left out, as are excitons, and an alloy is one ordered cell. The check against measurements used only VASP, with spin–orbit shifts from r²SCAN, so the steps in our DFT code are untested against measurement.", "check_against_measurements": {"summary": "No barrier for electrons was scored against a measurement in this family. Five between dichalcogenides of Mo, W or Pt were missed by 0.07 eV on average (Baranowski 2017, Li 2021, Catanzaro 2023, Zhao 2024, Zhang 2025). The one that was found for another sheet, from MoS₂ into BN, is converted from two measurements for holes that disagree (Xing 2020, Huberich 2026), and the calculation is 1.3 eV under their mean. The barrier for holes failed its check, mostly through doubtful measurements that it missed by up to 2.8 eV, as from WSe₂ into SnS₂ (Zribi 2019). It was 0.4 to 0.5 eV too small into BN from three dichalcogenides (Ulstrup 2019, Sushko 2020, Magorrian 2022), and 0.4 too large from MoSe₂ into PbI₂ (Xiao 2020). From WS₂ into GaS it is 0.97 eV, against 0.58 for stoichiometric GaS and 0.92 for a sulphur-poor film (Lu 2021). The least change below is a guess from those misses. No binding energy was checked.", "properties": {"barrier for electrons": {"bar": "unchecked", "least_change_taken_as_resolved": "0.6 eV"}}, "failed": {"barrier for holes": "an error in a change of 1.12 eV, against a bar of 0.35 and 1.07 for predicting no change, mostly through three doubtful measurements among nine"}}, "caution": "Some of these results are doubtful; see the notes after them.", "first": {"name": "BiTeI", "formula": "BiTeI", "structure_type": "octahedra, like CdI₂", "edges_against_the_facing_vacuum_eV": {"r2SCAN": {"valence": -6.195, "conduction": -4.311}, "HSE06": {"valence": -6.44, "conduction": -4.316}, "HSE06_with_spin_orbit_shift": {"valence": -6.296, "conduction": -5.323}}, "edges_in_this_cell's_zone": ["0.24 Å⁻¹ from Γ", "0.07 Å⁻¹ from Γ"], "gap_eV": 0.974, "least_direct_gap_eV": 1.144, "vacuum_rise_from_far_to_facing_side_eV": 0.572, "before_relaxing": {"symbols": ["I", "Bi", "Te"], "cell": [[4.3043, 0.0, 0.0], [-2.15215, 3.727633, 0.0], [0.0, 0.0, 17.378938]], "positions": [[0.0, 2.485089, 7.0], [0.0, 0.0, 8.698362], [2.15215, 1.242544, 10.378938]]}, "relaxed": {"symbols": ["I", "Bi", "Te"], "cell": [[4.355657, 0.0, 0.0], [-2.177829, 3.77211, 0.0], [0.0, 0.0, 17.788384]], "positions": [[-0.0, 2.51474, 7.0], [-0.0, 0.0, 9.077752], [2.177829, 1.25737, 10.788384]]}}, "second": {"name": "WTeSe", "formula": "WTeSe", "structure_type": "trigonal prisms, like MoS₂", "edges_against_the_facing_vacuum_eV": {"r2SCAN": {"valence": -5.487, "conduction": -4.011}, "HSE06": {"valence": -5.675, "conduction": -3.876}, "HSE06_with_spin_orbit_shift": {"valence": -5.42, "conduction": -3.926}}, "edges_in_this_cell's_zone": ["K", "K"], "gap_eV": 1.493, "least_direct_gap_eV": 1.493, "vacuum_rise_from_far_to_facing_side_eV": 0.772, "before_relaxing": {"symbols": ["Se", "W", "Te"], "cell": [[3.3667, 0.0, 0.0], [-1.68335, 2.915648, 0.0], [0.0, 0.0, 17.626594]], "positions": [[-0.0, 1.943765, 7.0], [0.0, 0.0, 8.681272], [-0.0, 1.943765, 10.626594]]}, "relaxed": {"symbols": ["Se", "W", "Te"], "cell": [[3.420132, 0.0, 0.0], [-1.710066, 2.961921, 0.0], [0.0, 0.0, 17.471381]], "positions": [[-0.0, 1.974614, 7.0], [-0.0, 0.0, 8.614194], [-0.0, 1.974614, 10.471381]]}}, "alignment": "type II, with electrons in BiTeI and holes in WTeSe, 0.11 eV apart", "barriers_from_first_into_second_eV": {"electron": 1.38, "hole": -0.86}, "stack": {"principal_strains": [[0.0196, 0.0196], [-0.0185, -0.0185]], "spacing_A": 3.61, "rigid_binding_meV_per_A2": 13.19, "rise_of_second_sheet_by_the_dipole_eV": -0.016, "before_relaxing": {"symbols": ["I", "Bi", "Te", "I", "Bi", "Te", "I", "Bi", "Te", "I", "Bi", "Te", "Se", "W", "Te", "Se", "W", "Te", "Se", "W", "Te", "Se", "W", "Te", "Se", "W", "Te", "Se", "W", "Te", "Se", "W", "Te"], "cell": [[8.88167, 0.0, 0.0], [-4.440836, 7.691752, 0.0], [0.0, 0.0, 24.733765]], "positions": [[0.0, 2.563917, 10.788384], [0.0, 0.0, 8.710632], [2.220418, 1.281959, 7.0], [-2.220418, 6.409793, 10.788384], [-2.220418, 3.845876, 8.710632], [0.0, 5.127835, 7.0], [4.440835, 2.563917, 10.788384], [4.440835, 0.0, 8.710632], [6.661253, 1.281959, 7.0], [2.220417, 6.409793, 10.788384], [2.220417, 3.845876, 8.710632], [4.440835, 5.127835, 7.0], [5.38524, 0.902548, 14.262384], [6.654049, 2.367643, 15.876578], [5.38524, 0.902548, 17.733765], [2.84762, 3.100191, 14.262384], [4.116429, 4.565287, 15.876578], [2.84762, 3.100191, 17.733765], [-2.227621, 7.495478, 14.262384], [3.482025, 1.268822, 15.876578], [-2.227621, 7.495478, 17.733765], [0.309999, 5.297835, 14.262384], [1.578809, 6.76293, 15.876578], [0.309999, 5.297835, 17.733765], [-0.324405, 2.001369, 14.262384], [0.944405, 3.466465, 15.876578], [-0.324405, 2.001369, 17.733765], [3.482024, 6.396656, 14.262384], [0.31, 0.17, 15.876578], [3.482024, 6.396656, 17.733765], [6.019644, 4.199013, 14.262384], [-1.593215, 5.664108, 15.876578], [6.019644, 4.199013, 17.733765]]}, "relaxed": {"symbols": ["I", "Bi", "Te", "I", "Bi", "Te", "I", "Bi", "Te", "I", "Bi", "Te", "Se", "W", "Te", "Se", "W", "Te", "Se", "W", "Te", "Se", "W", "Te", "Se", "W", "Te", "Se", "W", "Te", "Se", "W", "Te"], "cell": [[8.88167, 0.0, 0.0], [-4.440836, 7.691752, 0.0], [0.0, 0.0, 24.851346]], "positions": [[0.006942, 2.573977, 10.705907], [-0.000271, -0.000993, 8.665479], [2.218655, 1.282628, 7.001012], [-2.219735, 6.397275, 10.715601], [-2.220389, 3.849911, 8.670911], [0.00022, 5.128199, 7.0], [4.443333, 2.564066, 10.724782], [4.44469, -0.0018, 8.671262], [6.661481, 1.27878, 7.000853], [2.210363, 6.411812, 10.719241], [2.216783, 3.844544, 8.670566], [4.442286, 5.129878, 7.000779], [5.386465, 0.900781, 14.320652], [6.649421, 2.368083, 15.96474], [5.385615, 0.900727, 17.847409], [2.842991, 3.101543, 14.322812], [4.11828, 4.563285, 15.961643], [2.847339, 3.101441, 17.847795], [-2.22763, 7.503124, 14.333332], [3.484261, 1.272935, 15.963647], [-2.224164, 7.495331, 17.849571], [0.308394, 5.296803, 14.31773], [1.578718, 6.761081, 15.9605], [0.308934, 5.298859, 17.84652], [-0.327353, 1.995465, 14.34229], [0.943357, 3.468924, 15.964171], [-0.325803, 2.002717, 17.851346], [3.489871, 6.397008, 14.330348], [0.311016, 0.168025, 15.972374], [3.480332, 6.393817, 17.849279], [6.020481, 4.198428, 14.318431], [-1.592885, 5.663327, 15.960343], [6.019677, 4.200217, 17.847491]]}}, "notes_on_the_results": {"warnings": ["Whatever its alignment is said to be, the junction has next to no gap, by HSE06's or r²SCAN's edges or at the k-points of the strained stack. Electrons can then cross between the sheets, which the stack's coarse k-mesh counts badly, so the dipole, the barriers and the type of alignment are unreliable."]}, "run_times": ["HSE06 bands of a free sheet in our DFT code, on 12×12 k-points (3 atoms): 35 s on 16 vCPUs (Intel Xeon).", "HSE06 bands of a free sheet with spin–orbit coupling in our DFT code, on 12×12 k-points (3 atoms): 598 s on 16 vCPUs (Intel Xeon).", "r²SCAN bands of a free sheet with spin–orbit coupling in our DFT code, on 24×24 k-points (3 atoms): 79 s on 16 vCPUs (Intel Xeon).", "single point in r²SCAN+rVV10, in our DFT code, 3 runs (12 to 33 atoms): 16 to 56 s each on 8 vCPUs (AMD EPYC, Intel Xeon)."]}